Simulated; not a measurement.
{"formula": "Ba3P6O6N8", "space_group": "P-3", "property": "Seebeck coefficient against doping and temperature", "of": {"carriers": "electrons"}, "method": {"name": "Boltzmann equation at a constant relaxation time, on r²SCAN's bands with spin–orbit coupling", "program": "The DFT code and BoltzTraP2 26.3.1"}, "notes": ["BoltzTraP2 interpolated the bands from 137 k-points that symmetry leaves distinct, and misses further points near the edges by about 1 meV.", "Each mass is that of one parabolic band with as many electrons and the same conductivity or Seebeck coefficient.", "The values without an axis are for grains of all orientations side by side.", "While one sign of carrier conducts, the coefficient depends on how the relaxation time changes with energy, and not on its length. The second set of values has scattering in proportion to the density of states, which in doped crystals missed measurements by more, nearly always falling short, and sometimes had the wrong sign.", "The highest power factor is sought among the dopings of 10¹⁷ to 10²¹ per cm³ that give the coefficient the carriers' own sign, and leave the Fermi level within 0.5 eV of the gap.", "Doping only moves the Fermi level in the static crystal's bands, which is crude at 10²¹ per cm³. Phonon drag and polarons are left out, and whether the crystal can be so doped or so heated isn't calculated.", "The remaining notes are on the crystal's structure and ground state.", "The gap in r²SCAN is typically 20 to 30% too narrow, by our tests."], "caution": "Some of these results are doubtful; see the notes after them.", "values": {"net_doping_per_cm3": [1e+18, 1e+19, 1e+20, 1e+21], "seebeck_coefficient_microvolt_per_K": {"300 K": [-616, -419, -235, -85], "600 K": [-709, -511, -314, -125], "900 K": [-746, -548, -350, -154]}, "seebeck_coefficient_with_scattering_by_density_of_states_microvolt_per_K": {"300 K": [-515, -319, -138, -33], "600 K": [-633, -435, -242, -81], "900 K": [-694, -496, -299, -118]}, "seebeck_coefficient_by_axis_microvolt_per_K": {"a": {"300 K": [-614, -417, -232, -80], "600 K": [-703, -505, -308, -117], "900 K": [-738, -540, -342, -144]}, "c": {"300 K": [-622, -426, -242, -97], "600 K": [-722, -524, -328, -140], "900 K": [-764, -565, -368, -173]}}, "conductivity_over_relaxation_time_1e18_per_ohm_m_s": {"300 K": [0.022, 0.22, 2.1, 16], "600 K": [0.015, 0.15, 1.5, 12], "900 K": [0.011, 0.11, 1.1, 9.4]}, "conductivity_over_relaxation_time_by_axis_1e18_per_ohm_m_s": {"a": {"300 K": [0.023, 0.23, 2.2, 16], "600 K": [0.016, 0.16, 1.5, 12], "900 K": [0.011, 0.11, 1.1, 9.2]}, "c": {"300 K": [0.019, 0.18, 1.8, 14], "600 K": [0.014, 0.14, 1.4, 12], "900 K": [0.011, 0.11, 1.1, 9.8]}}, "fermi_level_above_the_conduction_band_bottom_eV": {"300 K": [-0.11, -0.05, 0.01, 0.11], "600 K": [-0.3, -0.18, -0.06, 0.08], "900 K": [-0.52, -0.34, -0.15, 0.05]}, "conductivity_mass_in_electron_masses": {"300 K": [1.3, 1.3, 1.4, 1.8], "600 K": [1.9, 1.9, 1.9, 2.4], "900 K": [2.5, 2.5, 2.5, 3.0]}, "seebeck_mass_in_electron_masses": {"300 K": [2.6, 2.6, 2.8, 3.0], "600 K": [2.7, 2.7, 2.7, 2.4], "900 K": [2.4, 2.4, 2.3, 2.1]}, "highest_power_factor_over_relaxation_time_1e10_W_per_m_K2_s": {"300 K": 15, "600 K": 22, "900 K": 24}, "doping_at_that_power_factor_per_cm3": {"300 K": 4e+20, "600 K": 5e+20, "900 K": 6e+20}, "seebeck_coefficient_at_that_power_factor_microvolt_per_K": {"300 K": -144, "600 K": -184, "900 K": -193}, "gap_of_these_bands_eV": 5.13}, "structure": {"cell": {"a": 7.419, "c": 6.333}, "sites": [["Ba", "1a", 0, 0, 0], ["Ba", "2d", "1/3", "2/3", 0.1146], ["P", "6g", 0.1763, 0.4002, 0.6027], ["O", "6g", 0.0772, 0.3679, 0.8211], ["N", "2d", "1/3", "2/3", 0.5724], ["N", "6g", 0.0229, 0.3283, 0.4019]], "relaxed_in": "r²SCAN", "starting_structure": "a measured one from the Crystallography Open Database"}, "ground_state": {"method": "r²SCAN", "program": "dft", "energy_above_hull_meV_per_atom": 0, "magnetic_order": "none"}, "notes_on_the_results": {"notes": ["The bands have a gap of 5.13 eV, against a gap of 5.12 eV without spin–orbit coupling.", "Within 0.3 eV of their bottom, the conduction bands have minima at a point near k = (0.67, −0.33, 0.42) (2 valleys), at M (3 valleys, 0.05 eV higher) and at Γ (one valley, 0.11 eV higher). Here k is in the reciprocal axes of the conventional cell. Valleys with a barrier of under 15 meV between them count as one."], "on_the_method": {"known_error": "In our only tests with gaps over 1 eV in r²SCAN, on three oxides and TiCoSb, whose gaps reach 2.2 eV, it fell short of all 14 measured coefficients, typically by a third."}}, "run_times": {"this_property": ["r²SCAN+SOC single point with band energies, 2 runs (23 atoms, 36 k-points): 18 s (bands at 28 k-points) and 73 s (bands at 145 k-points) on 16 vCPUs (AMD EPYC).", "BoltzTraP2, band interpolation and Boltzmann transport (23 atoms, 15 bands, 137 irreducible k-points): 5 s on 4 vCPUs (AMD EPYC).", "BoltzTraP2, band interpolation and search for valleys (23 atoms, 15 bands, 137 irreducible k-points): 2 s on 4 vCPUs (AMD EPYC).", "Together these used 25 vCPU-minutes."]}}